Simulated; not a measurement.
{"material": "amorphous Al₀.₇Ga₀.₃O₁.₀₉N₀.₂₇ on Ge", "family": "amorphous insulators on silicon, germanium and other cubic channels", "design": {"channel": "Ge", "host": "Al", "guest": "Ga", "share": 0.3, "nitrogen": 0.2}, "what": "one periodic stack of amorphous Al₀.₇Ga₀.₃O₁.₀₉N₀.₂₇ and Ge(001), with two interfaces", "formula": "Al47Ga20Ge88N21O85", "method": "A stack is periodic, with two abrupt interfaces on Ge(001), and has no native oxide, interlayer, hydrogen or fixed charge. The insulator has just enough extra anions to take the electrons of the faces' cut bonds. The insulator was melted and quenched between the faces by the learned potential PET-MAD, with every mass set to 25 u, under restraints that keep the channel whole, its back bonds free of anions, the anions apart and the film unpolarised. Then r²SCAN relaxed it for up to about eight steps at one k-point, with the channel's inner planes held, and lined up the two sides by the potentials at their atoms. The insulator's edges are medians over 6 cells of the glass alone, which PET-MAD quenched and r²SCAN relaxed. They are from PBE0 with 1/ε∞ of exact exchange, in one snapshot of PET-MAD's zero-point and 300 K vibrations. The channel's edges are HSE06's at r²SCAN's lattice, with the valence edge raised as spin–orbit coupling raises r²SCAN's. The code is our DFT code, but for the channel's lattice and spin–orbit shift and the glass's ε∞, which are VASP's.", "check_against_measurements": {"summary": "This method failed its check, against internal photoemission from one group on 12 channels and photoemission from seven groups on silicon. Between channels, a change in the insulator's conduction edge over the channel's valence edge was 0.68 eV off (root mean square), where 0.5 was allowed and predicting no change gives 0.70. A change of insulator was 0.69 eV off for electrons, against 0.64, and 0.87 for holes, against 0.92. Without silica, both were about twice as far off as predicting no change. Against internal photoemission, the conduction edges of insulators other than silica lay 0.5 eV too low on silicon, on average, and 0.5 eV too high on germanium. Barriers for holes were 0.7 eV too high on average, and Al₂O₃'s and HfO₂'s on silicon 0.9 to 2.3 eV too high. Nine of the alloy channels weren't compared, SiGe among them. The channel's gap, which the barrier for electrons subtracts, is unchecked, as are the density, the permittivity and the bonds.", "properties": {}}, "caveats": ["The potential feels no long-range field, and it sets where the ions near the interface end up, and so the interface's dipole. Melting eight pairs again in r²SCAN moved their mean barriers by up to 0.7 eV, and the standard errors leave that out.", "A stack has a gap if r²SCAN gives it over 0.3 eV at its one k-point. The others are averaged in, and the mean is unsound if they are the majority.", "By our own rule, a cell is partly crystallised if its cations' strongest Bragg peak is over half a perfect crystal's. Glassy ones have 0.15 to 0.4 of it, and some lie between.", "The hybrid's gaps of these glasses can miss those of real films by about 2 eV either way. Silica's is 9.9 eV against a measured 8.9 (Afanas'ev and Stesmans, 2000)."], "against_photoemission": "This very pair wasn't compared. In the check's Al₂O₃ on Ge, the insulator's conduction edge over the channel's valence edge is 0.58 eV above one group's measured value, and the barrier for holes is 0.48 eV above what follows from that group's gap of the insulator. Nitrogen moves the valence edge, and this design may miss by another amount.", "this_stack": {"electron_barrier_ev": 2.001, "hole_barrier_ev": 2.314, "r2scan_gap_at_one_k_point_ev": 0.585}, "mean_of_all_stacks": {"electron_barrier_ev": 1.652, "hole_barrier_ev": 2.66, "percent_with_a_gap": 70.0}, "partly_crystallised": false, "strongest_bragg_peak_of_the_cations": 0.16, "mean_atom_of_the_channel_faces": {"bonds_to_insulator_anions": 2.062, "bonds_to_insulator_cations": 0.125, "bonds_along_the_face": 0.0, "share_with_under_four_bonds": 0.0}, "largest_force_left_ev_angstrom": 0.108, "quench_ps": 14.1, "structure_from_learned_potential": {"lattice_angstrom": [[11.361, 0.0, 0.0], [0.0, 11.361, 0.0], [0.0, 0.0, 33.396]], "sites_fractional": [["Ge", 0.0182, 0.9686, 0.4257], ["Ge", 0.2958, 0.3031, 0.446], ["Ge", 0.9635, 0.4778, 0.4218], ["Ge", 0.2858, 0.7577, 0.4178], ["Ge", 0.4739, 0.9912, 0.422], ["Ge", 0.7775, 0.2572, 0.4223], ["Ge", 0.5043, 0.5106, 0.4193], ["Ge", 0.7238, 0.7405, 0.4337], ["Ge", 0.1316, 0.3699, 0.3912], ["Ge", 0.3634, 0.1484, 0.3893], ["Ge", 0.1427, 0.8723, 0.3779], ["Ge", 0.3833, 0.6211, 0.3743], ["Ge", 0.6316, 0.3703, 0.3825], ["Ge", 0.8893, 0.1102, 0.3846], ["Ge", 0.6231, 0.875, 0.3837], ["Ge", 0.8629, 0.6313, 0.3829], ["Ge", 0.0087, 0.2464, 0.3433], ["Ge", 0.2573, 0.0126, 0.3406], ["Ge", 0.0007, 0.7491, 0.3408], ["Ge", 0.243, 0.4938, 0.3414], ["Ge", 0.4989, 0.25, 0.342], ["Ge", 0.7517, 0.9996, 0.3418], ["Ge", 0.5057, 0.7547, 0.3379], ["Ge", 0.7481, 0.5016, 0.3397], ["Ge", 0.125, 0.125, 0.2977], ["Ge", 0.375, 0.375, 0.2977], ["Ge", 0.125, 0.625, 0.2977], ["Ge", 0.375, 0.875, 0.2977], ["Ge", 0.625, 0.125, 0.2977], ["Ge", 0.875, 0.375, 0.2977], ["Ge", 0.625, 0.625, 0.2977], ["Ge", 0.875, 0.875, 0.2977], ["Ge", 0.0, 0.0, 0.2551], ["Ge", 0.25, 0.25, 0.2551], ["Ge", 0.0, 0.5, 0.2551], ["Ge", 0.25, 0.75, 0.2551], ["Ge", 0.5, 0.0, 0.2551], ["Ge", 0.75, 0.25, 0.2551], ["Ge", 0.5, 0.5, 0.2551], ["Ge", 0.75, 0.75, 0.2551], ["Ge", 0.125, 0.375, 0.2126], ["Ge", 0.375, 0.125, 0.2126], ["Ge", 0.125, 0.875, 0.2126], ["Ge", 0.375, 0.625, 0.2126], ["Ge", 0.625, 0.375, 0.2126], ["Ge", 0.875, 0.125, 0.2126], ["Ge", 0.625, 0.875, 0.2126], ["Ge", 0.875, 0.625, 0.2126], ["Ge", 0.0, 0.25, 0.1701], ["Ge", 0.25, 0.0, 0.1701], ["Ge", 0.0, 0.75, 0.1701], ["Ge", 0.25, 0.5, 0.1701], ["Ge", 0.5, 0.25, 0.1701], ["Ge", 0.75, 0.0, 0.1701], ["Ge", 0.5, 0.75, 0.1701], ["Ge", 0.75, 0.5, 0.1701], ["Ge", 0.125, 0.125, 0.1276], ["Ge", 0.375, 0.375, 0.1276], ["Ge", 0.125, 0.625, 0.1276], ["Ge", 0.375, 0.875, 0.1276], ["Ge", 0.625, 0.125, 0.1276], ["Ge", 0.875, 0.375, 0.1276], ["Ge", 0.625, 0.625, 0.1276], ["Ge", 0.875, 0.875, 0.1276], ["Ge", 0.9945, 0.0083, 0.0852], ["Ge", 0.2532, 0.2481, 0.0861], ["Ge", 0.9964, 0.5048, 0.0818], ["Ge", 0.2416, 0.7568, 0.0858], ["Ge", 0.4989, 0.0062, 0.0841], ["Ge", 0.7498, 0.2535, 0.0809], ["Ge", 0.5053, 0.4947, 0.0853], ["Ge", 0.7553, 0.7457, 0.0834], ["Ge", 0.1269, 0.369, 0.0456], ["Ge", 0.3792, 0.1348, 0.04], ["Ge", 0.1213, 0.8884, 0.0437], ["Ge", 0.3689, 0.6223, 0.0503], ["Ge", 0.6286, 0.3836, 0.0355], ["Ge", 0.8832, 0.1349, 0.0382], ["Ge", 0.6305, 0.8822, 0.0452], ["Ge", 0.8922, 0.6451, 0.0339], ["Ge", 0.0344, 0.2412, 0.9953], ["Ge", 0.2335, 0.0252, 0.0023], ["Ge", 0.0097, 0.8003, 0.9882], ["Ge", 0.263, 0.4868, 0.0075], ["Ge", 0.4785, 0.2764, 0.9909], ["Ge", 0.7731, 0.9836, 0.0023], ["Ge", 0.49, 0.7502, 0.011], ["Ge", 0.7347, 0.5395, 0.9946], ["O", 0.9797, 0.6206, 0.584], ["Al", 0.7982, 0.4268, 0.4955], ["N", 0.8463, 0.9024, 0.7507], ["O", 0.7074, 0.9994, 0.8067], ["Al", 0.529, 0.6673, 0.9393], ["O", 0.6415, 0.2301, 0.5882], ["N", 0.5805, 0.8522, 0.754], ["O", 0.0237, 0.5642, 0.4601], ["Al", 0.4494, 0.356, 0.6595], ["Ga", 0.9678, 0.2218, 0.6539], ["O", 0.3643, 0.9419, 0.6142], ["Al", 0.8731, 0.8129, 0.5003], ["O", 0.0609, 0.1557, 0.8843], ["O", 0.7633, 0.8898, 0.4631], ["O", 0.7717, 0.6788, 0.482], ["Al", 0.6803, 0.2063, 0.5369], ["Al", 0.7446, 0.0784, 0.9224], ["Al", 0.7276, 0.8374, 0.7873], ["Ga", 0.9715, 0.5161, 0.6993], ["O", 0.5712, 0.7868, 0.5105], ["Al", 0.1287, 0.1635, 0.8397], ["Al", 0.2047, 0.3803, 0.8082], ["Al", 0.2645, 0.8172, 0.9394], ["O", 0.5508, 0.2602, 0.5134], ["O", 0.5803, 0.8463, 0.5976], ["Al", 0.9611, 0.9953, 0.6279], ["Ga", 0.7171, 0.1455, 0.6336], ["Al", 0.0705, 0.7087, 0.4666], ["Al", 0.0503, 0.6405, 0.8192], ["O", 0.3773, 0.4026, 0.9798], ["N", 0.8158, 0.7866, 0.6383], ["O", 0.1648, 0.9909, 0.825], ["O", 0.016, 0.8799, 0.6006], ["O", 0.4791, 0.1246, 0.8497], ["O", 0.4638, 0.6078, 0.7559], ["O", 0.0653, 0.306, 0.8226], ["O", 0.4695, 0.338, 0.7108], ["O", 0.2944, 0.9504, 0.9623], ["O", 0.797, 0.2983, 0.528], ["Al", 0.9615, 0.507, 0.6191], ["O", 0.0272, 0.3251, 0.9497], ["Al", 0.1084, 0.2848, 0.7285], ["Al", 0.5301, 0.23, 0.8848], ["N", 0.8021, 0.2618, 0.6643], ["N", 0.4343, 0.4026, 0.5615], ["N", 0.8463, 0.5272, 0.6569], ["Ga", 0.45, 0.8991, 0.7853], ["N", 0.1004, 0.7789, 0.9439], ["Al", 0.9115, 0.7692, 0.5934], ["O", 0.4528, 0.5794, 0.5112], ["O", 0.2655, 0.2296, 0.8243], ["O", 0.3268, 0.7702, 0.8111], ["Al", 0.4571, 0.7768, 0.8647], ["O", 0.342, 0.8809, 0.5297], ["Al", 0.4687, 0.0636, 0.6206], ["O", 0.2263, 0.3539, 0.7531], ["O", 0.7606, 0.4932, 0.9461], ["O", 0.1015, 0.139, 0.7498], ["N", 0.6553, 0.66, 0.6962], ["Al", 0.772, 0.6221, 0.823], ["Al", 0.8429, 0.5055, 0.9016], ["Ga", 0.4283, 0.1455, 0.5088], ["N", 0.0086, 0.5389, 0.8987], ["N", 0.8118, 0.0318, 0.6067], ["O", 0.1287, 0.5101, 0.8253], ["O", 0.0874, 0.9165, 0.7364], ["O", 0.3402, 0.4715, 0.8018], ["O", 0.9126, 0.5597, 0.8245], ["O", 0.4757, 0.2626, 0.9357], ["O", 0.0829, 0.5005, 0.6521], ["O", 0.9333, 0.9743, 0.5175], ["O", 0.6742, 0.0413, 0.9675], ["O", 0.7239, 0.9509, 0.8916], ["O", 0.0895, 0.7485, 0.8575], ["O", 0.7116, 0.1704, 0.4595], ["Al", 0.1255, 0.1828, 0.5771], ["Al", 0.6496, 0.7728, 0.5581], ["O", 0.4902, 0.5347, 0.9192], ["N", 0.5063, 0.0204, 0.4767], ["Al", 0.5594, 0.9492, 0.7052], ["O", 0.1884, 0.511, 0.5269], ["O", 0.1398, 0.1334, 0.9813], ["N", 0.4254, 0.1119, 0.5654], ["O", 0.6276, 0.618, 0.5589], ["Ga", 0.8375, 0.2966, 0.7273], ["Ga", 0.6776, 0.0213, 0.4768], ["O", 0.7117, 0.6679, 0.7776], ["Ga", 0.7336, 0.411, 0.6516], ["O", 0.4488, 0.2193, 0.6339], ["O", 0.3955, 0.8566, 0.442], ["Al", 0.998, 0.4332, 0.8472], ["Al", 0.8229, 0.9787, 0.5552], ["O", 0.8769, 0.8853, 0.9783], ["Al", 0.1844, 0.3842, 0.6427], ["O", 0.5149, 0.8953, 0.8386], ["Al", 0.9339, 0.3268, 0.5496], ["O", 0.7101, 0.5386, 0.8643], ["Ga", 0.3879, 0.3915, 0.7556], ["N", 0.6025, 0.0286, 0.6528], ["O", 0.1183, 0.2722, 0.6737], ["Al", 0.4851, 0.2575, 0.5821], ["Ga", 0.578, 0.2421, 0.7399], ["O", 0.5847, 0.6348, 0.4437], ["O", 0.4789, 0.6302, 0.844], ["O", 0.7625, 0.7749, 0.8366], ["O", 0.4082, 0.7449, 0.9614], ["Ga", 0.5529, 0.6004, 0.6624], ["N", 0.8031, 0.8172, 0.552], ["O", 0.9277, 0.4661, 0.5249], ["O", 0.4717, 0.2651, 0.7812], ["Al", 0.5913, 0.6881, 0.7439], ["Al", 0.6071, 0.6283, 0.5001], ["N", 0.2942, 0.2515, 0.4992], ["N", 0.9766, 0.3808, 0.7302], ["O", 0.7068, 0.0559, 0.5304], ["Ga", 0.6203, 0.0232, 0.852], ["Ga", 0.3054, 0.5724, 0.4882], ["O", 0.6487, 0.4703, 0.4976], ["O", 0.9337, 0.6783, 0.7096], ["O", 0.8558, 0.7134, 0.9072], ["O", 0.9538, 0.3628, 0.5995], ["O", 0.2559, 0.4051, 0.9045], ["Al", 0.8036, 0.6777, 0.6765], ["Ga", 0.1234, 0.4593, 0.9283], ["Al", 0.5015, 0.4141, 0.5074], ["O", 0.4953, 0.3738, 0.8713], ["Ga", 0.71, 0.9069, 0.6304], ["O", 0.6954, 0.3464, 0.7422], ["Al", 0.5557, 0.5154, 0.87], ["N", 0.2287, 0.6946, 0.4628], ["O", 0.8681, 0.151, 0.9362], ["O", 0.0355, 0.1301, 0.6137], ["O", 0.3219, 0.4309, 0.6536], ["O", 0.1975, 0.3146, 0.5909], ["N", 0.8556, 0.3805, 0.4465], ["O", 0.9788, 0.8284, 0.4507], ["Ga", 0.5093, 0.5358, 0.5863], ["Al", 0.2098, 0.8434, 0.843], ["Al", 0.3859, 0.62, 0.8004], ["O", 0.8895, 0.3594, 0.8797], ["Al", 0.7403, 0.799, 0.8881], ["O", 0.1806, 0.0555, 0.5533], ["Ga", 0.2732, 0.3722, 0.5438], ["O", 0.6073, 0.6529, 0.9848], ["Al", 0.3909, 0.1547, 0.8067], ["Al", 0.9772, 0.7982, 0.7434], ["O", 0.471, 0.8491, 0.6791], ["Ga", 0.9723, 0.0364, 0.7312], ["Al", 0.9571, 0.2396, 0.9082], ["O", 0.4516, 0.6584, 0.6227], ["Al", 0.0141, 0.7024, 0.9037], ["O", 0.9538, 0.06, 0.6771], ["Ga", 0.0648, 0.0633, 0.5117], ["Al", 0.0313, 0.5784, 0.5339], ["O", 0.1792, 0.551, 0.9703], ["O", 0.6196, 0.0842, 0.7325], ["O", 0.3132, 0.8147, 0.8875], ["N", 0.5743, 0.4498, 0.6376], ["Ga", 0.1965, 0.0065, 0.7667], ["N", 0.4006, 0.4339, 0.4577], ["O", 0.6641, 0.16, 0.8868], ["O", 0.0336, 0.2169, 0.5353], ["O", 0.5843, 0.7538, 0.9007], ["Al", 0.3164, 0.986, 0.5647], ["Al", 0.7524, 0.0396, 0.7587], ["O", 0.0089, 0.721, 0.5148], ["Al", 0.398, 0.4033, 0.9209], ["O", 0.8574, 0.1481, 0.7499], ["Al", 0.4487, 0.8694, 0.4948], ["Al", 0.4541, 0.8175, 0.629], ["N", 0.3588, 0.0287, 0.7725], ["O", 0.0563, 0.7221, 0.778], ["O", 0.1044, 0.0522, 0.4596]]}, "structure_after_r2scan": {"lattice_angstrom": [[11.361, 0.0, 0.0], [0.0, 11.361, 0.0], [0.0, 0.0, 33.396]], "sites_fractional": [["Ge", 0.0169, 0.9705, 0.426], ["Ge", 0.2901, 0.3021, 0.4447], ["Ge", 0.961, 0.4795, 0.4213], ["Ge", 0.2832, 0.7575, 0.4177], ["Ge", 0.4726, 0.9921, 0.4215], ["Ge", 0.7775, 0.2577, 0.4217], ["Ge", 0.5004, 0.5094, 0.4184], ["Ge", 0.7208, 0.74, 0.433], ["Ge", 0.1278, 0.3733, 0.3913], ["Ge", 0.3635, 0.1481, 0.3887], ["Ge", 0.1405, 0.8727, 0.3785], ["Ge", 0.3806, 0.6219, 0.3741], ["Ge", 0.6303, 0.3699, 0.3827], ["Ge", 0.8889, 0.1116, 0.3844], ["Ge", 0.6212, 0.8761, 0.3841], ["Ge", 0.8601, 0.6319, 0.3832], ["Ge", 0.0098, 0.2466, 0.3428], ["Ge", 0.2559, 0.0111, 0.3401], ["Ge", 0.9987, 0.7483, 0.3406], ["Ge", 0.2422, 0.4931, 0.3406], ["Ge", 0.499, 0.2505, 0.3411], ["Ge", 0.7515, 0.9992, 0.3414], ["Ge", 0.5051, 0.7548, 0.3377], ["Ge", 0.7473, 0.5014, 0.3395], ["Ge", 0.125, 0.125, 0.2977], ["Ge", 0.375, 0.375, 0.2977], ["Ge", 0.125, 0.625, 0.2977], ["Ge", 0.375, 0.875, 0.2977], ["Ge", 0.625, 0.125, 0.2977], ["Ge", 0.875, 0.375, 0.2977], ["Ge", 0.625, 0.625, 0.2977], ["Ge", 0.875, 0.875, 0.2977], ["Ge", 0.0, 0.0, 0.2551], ["Ge", 0.25, 0.25, 0.2551], ["Ge", 0.0, 0.5, 0.2551], ["Ge", 0.25, 0.75, 0.2551], ["Ge", 0.5, 0.0, 0.2551], ["Ge", 0.75, 0.25, 0.2551], ["Ge", 0.5, 0.5, 0.2551], ["Ge", 0.75, 0.75, 0.2551], ["Ge", 0.125, 0.375, 0.2126], ["Ge", 0.375, 0.125, 0.2126], ["Ge", 0.125, 0.875, 0.2126], ["Ge", 0.375, 0.625, 0.2126], ["Ge", 0.625, 0.375, 0.2126], ["Ge", 0.875, 0.125, 0.2126], ["Ge", 0.625, 0.875, 0.2126], ["Ge", 0.875, 0.625, 0.2126], ["Ge", 0.0, 0.25, 0.1701], ["Ge", 0.25, 0.0, 0.1701], ["Ge", 0.0, 0.75, 0.1701], ["Ge", 0.25, 0.5, 0.1701], ["Ge", 0.5, 0.25, 0.1701], ["Ge", 0.75, 0.0, 0.1701], ["Ge", 0.5, 0.75, 0.1701], ["Ge", 0.75, 0.5, 0.1701], ["Ge", 0.125, 0.125, 0.1276], ["Ge", 0.375, 0.375, 0.1276], ["Ge", 0.125, 0.625, 0.1276], ["Ge", 0.375, 0.875, 0.1276], ["Ge", 0.625, 0.125, 0.1276], ["Ge", 0.875, 0.375, 0.1276], ["Ge", 0.625, 0.625, 0.1276], ["Ge", 0.875, 0.875, 0.1276], ["Ge", 0.9947, 0.0065, 0.0854], ["Ge", 0.2543, 0.2456, 0.0862], ["Ge", 0.9958, 0.5035, 0.0827], ["Ge", 0.2423, 0.7549, 0.0866], ["Ge", 0.4998, 0.0036, 0.0848], ["Ge", 0.7494, 0.2518, 0.0816], ["Ge", 0.5043, 0.4933, 0.0856], ["Ge", 0.7549, 0.7434, 0.084], ["Ge", 0.1245, 0.3659, 0.0465], ["Ge", 0.3758, 0.1254, 0.04], ["Ge", 0.1182, 0.8813, 0.0443], ["Ge", 0.3649, 0.6175, 0.0504], ["Ge", 0.6242, 0.3772, 0.0359], ["Ge", 0.8783, 0.1295, 0.0383], ["Ge", 0.6282, 0.8771, 0.0457], ["Ge", 0.8873, 0.6392, 0.0342], ["Ge", 0.0325, 0.2334, 0.9977], ["Ge", 0.2289, 0.0165, 0.0026], ["Ge", 0.0021, 0.7933, 0.99], ["Ge", 0.259, 0.4823, 0.0079], ["Ge", 0.4718, 0.2689, 0.993], ["Ge", 0.768, 0.9775, 0.0027], ["Ge", 0.4882, 0.7432, 0.0122], ["Ge", 0.7283, 0.5323, 0.9966], ["O", 0.9701, 0.62, 0.5847], ["Al", 0.7928, 0.4298, 0.4944], ["N", 0.8202, 0.8837, 0.7508], ["O", 0.6874, 0.9824, 0.8072], ["Al", 0.5187, 0.6529, 0.9412], ["O", 0.6337, 0.2301, 0.5881], ["N", 0.5555, 0.8297, 0.7547], ["O", 0.0252, 0.5663, 0.4586], ["Al", 0.4387, 0.3533, 0.6609], ["Ga", 0.9573, 0.2249, 0.656], ["O", 0.3542, 0.942, 0.6137], ["Al", 0.8699, 0.8137, 0.5004], ["O", 0.0428, 0.1451, 0.887], ["O", 0.7601, 0.8895, 0.4633], ["O", 0.7664, 0.6771, 0.481], ["Al", 0.6737, 0.2087, 0.5368], ["Al", 0.7311, 0.063, 0.9228], ["Al", 0.7039, 0.82, 0.7876], ["Ga", 0.9545, 0.5055, 0.6988], ["O", 0.5642, 0.7849, 0.5095], ["Al", 0.1123, 0.1516, 0.8427], ["Al", 0.1894, 0.3663, 0.8095], ["Al", 0.2543, 0.8054, 0.9409], ["O", 0.5471, 0.2596, 0.5112], ["O", 0.5678, 0.8483, 0.5945], ["Al", 0.9513, 0.9984, 0.6286], ["Ga", 0.7052, 0.1407, 0.634], ["Al", 0.0681, 0.7107, 0.4669], ["Al", 0.0327, 0.6279, 0.8202], ["O", 0.3708, 0.3925, 0.9814], ["N", 0.7858, 0.77, 0.6367], ["O", 0.1476, 0.9777, 0.8274], ["O", 0.0006, 0.873, 0.6062], ["O", 0.4613, 0.1099, 0.8511], ["O", 0.4422, 0.5791, 0.758], ["O", 0.0494, 0.2937, 0.8249], ["O", 0.4585, 0.3294, 0.7121], ["O", 0.2851, 0.9411, 0.9619], ["O", 0.7895, 0.3016, 0.5273], ["Al", 0.9509, 0.5044, 0.6191], ["O", 0.0157, 0.3148, 0.9521], ["Al", 0.0992, 0.2766, 0.7284], ["Al", 0.5147, 0.2137, 0.8864], ["N", 0.7876, 0.2578, 0.6649], ["N", 0.4279, 0.3997, 0.5598], ["N", 0.8335, 0.5195, 0.6561], ["Ga", 0.4286, 0.8806, 0.7868], ["N", 0.0897, 0.7695, 0.9451], ["Al", 0.8959, 0.7653, 0.5953], ["O", 0.4468, 0.5765, 0.5099], ["O", 0.2474, 0.2141, 0.8255], ["O", 0.306, 0.7538, 0.8111], ["Al", 0.4455, 0.7624, 0.8676], ["O", 0.3352, 0.8883, 0.528], ["Al", 0.4588, 0.0627, 0.6207], ["O", 0.2136, 0.3477, 0.7543], ["O", 0.7508, 0.4865, 0.9479], ["O", 0.0912, 0.1306, 0.7497], ["N", 0.6378, 0.6343, 0.6982], ["Al", 0.754, 0.6065, 0.8244], ["Al", 0.8327, 0.5038, 0.9032], ["Ga", 0.424, 0.1461, 0.5084], ["N", 0.0011, 0.5264, 0.9006], ["N", 0.8006, 0.0265, 0.6076], ["O", 0.1119, 0.498, 0.8254], ["O", 0.0648, 0.9067, 0.7397], ["O", 0.3254, 0.4541, 0.8069], ["O", 0.8956, 0.5469, 0.8278], ["O", 0.4669, 0.2483, 0.9384], ["O", 0.0704, 0.4951, 0.6531], ["O", 0.9293, 0.9744, 0.519], ["O", 0.6628, 0.0237, 0.968], ["O", 0.7126, 0.9346, 0.8923], ["O", 0.0755, 0.7351, 0.8584], ["O", 0.7116, 0.1687, 0.4582], ["Al", 0.1137, 0.1858, 0.5782], ["Al", 0.6429, 0.7704, 0.5573], ["O", 0.477, 0.5213, 0.9211], ["N", 0.504, 0.021, 0.476], ["Al", 0.5447, 0.9332, 0.7065], ["O", 0.1825, 0.512, 0.5271], ["O", 0.135, 0.1258, 0.9824], ["N", 0.4189, 0.1136, 0.5653], ["O", 0.6214, 0.6156, 0.5575], ["Ga", 0.8188, 0.2812, 0.7269], ["Ga", 0.6756, 0.0219, 0.4767], ["O", 0.687, 0.6475, 0.7798], ["Ga", 0.7184, 0.4066, 0.6509], ["O", 0.4386, 0.2177, 0.6344], ["O", 0.3935, 0.8579, 0.4405], ["Al", 0.9847, 0.4211, 0.8498], ["Al", 0.8148, 0.9777, 0.5556], ["O", 0.8706, 0.8782, 0.979], ["Al", 0.1762, 0.383, 0.6435], ["O", 0.4983, 0.8787, 0.8399], ["Al", 0.9264, 0.3296, 0.5486], ["O", 0.6926, 0.5259, 0.866], ["Ga", 0.3779, 0.3882, 0.7578], ["N", 0.5895, 0.0235, 0.6532], ["O", 0.1146, 0.267, 0.6736], ["Al", 0.4776, 0.2582, 0.5833], ["Ga", 0.5596, 0.2259, 0.7417], ["O", 0.5784, 0.635, 0.4424], ["O", 0.4618, 0.6169, 0.8461], ["O", 0.7461, 0.7601, 0.837], ["O", 0.4008, 0.7351, 0.9632], ["Ga", 0.5337, 0.5984, 0.661], ["N", 0.7964, 0.8163, 0.5517], ["O", 0.9229, 0.4686, 0.5237], ["O", 0.4519, 0.2512, 0.7821], ["Al", 0.5698, 0.6642, 0.7452], ["Al", 0.6002, 0.6272, 0.4988], ["N", 0.2895, 0.2515, 0.4981], ["N", 0.9605, 0.3629, 0.7265], ["O", 0.7031, 0.0587, 0.5302], ["Ga", 0.6036, 0.007, 0.8529], ["Ga", 0.2988, 0.5708, 0.4876], ["O", 0.6422, 0.4699, 0.4956], ["O", 0.9143, 0.6675, 0.7097], ["O", 0.843, 0.6919, 0.9068], ["O", 0.9444, 0.3625, 0.5986], ["O", 0.2447, 0.3855, 0.9069], ["Al", 0.7834, 0.6661, 0.6769], ["Ga", 0.1142, 0.4463, 0.9299], ["Al", 0.4954, 0.412, 0.5058], ["O", 0.4814, 0.3584, 0.8738], ["Ga", 0.6956, 0.9028, 0.6301], ["O", 0.6812, 0.3238, 0.7478], ["Al", 0.5398, 0.5008, 0.8716], ["N", 0.2272, 0.6984, 0.4636], ["O", 0.8493, 0.1421, 0.9382], ["O", 0.0194, 0.1339, 0.6136], ["O", 0.3127, 0.4311, 0.6552], ["O", 0.1902, 0.3157, 0.5912], ["N", 0.8536, 0.3817, 0.4461], ["O", 0.9772, 0.8315, 0.4514], ["Ga", 0.5023, 0.5325, 0.5845], ["Al", 0.1953, 0.8299, 0.8444], ["Al", 0.366, 0.6031, 0.8035], ["O", 0.8756, 0.352, 0.8829], ["Al", 0.7279, 0.7828, 0.8885], ["O", 0.1713, 0.0581, 0.5548], ["Ga", 0.2661, 0.3708, 0.5433], ["O", 0.6007, 0.6438, 0.9861], ["Al", 0.3734, 0.1404, 0.808], ["Al", 0.9537, 0.7865, 0.7445], ["O", 0.4659, 0.8343, 0.6768], ["Ga", 0.9613, 0.0313, 0.7312], ["Al", 0.9405, 0.2311, 0.9111], ["O", 0.4409, 0.657, 0.6193], ["Al", 0.0052, 0.689, 0.9052], ["O", 0.9457, 0.0608, 0.6777], ["Ga", 0.0586, 0.0663, 0.5123], ["Al", 0.0258, 0.5799, 0.535], ["O", 0.1776, 0.5431, 0.9696], ["O", 0.6019, 0.0664, 0.734], ["O", 0.3001, 0.8002, 0.8886], ["N", 0.56, 0.4462, 0.6363], ["Ga", 0.1786, 0.996, 0.769], ["N", 0.3946, 0.4334, 0.4561], ["O", 0.6482, 0.1426, 0.8875], ["O", 0.0268, 0.2196, 0.5349], ["O", 0.573, 0.7388, 0.9022], ["Al", 0.3089, 0.9895, 0.5643], ["Al", 0.7373, 0.0237, 0.7599], ["O", 0.0043, 0.7206, 0.5147], ["Al", 0.3872, 0.3882, 0.9228], ["O", 0.8422, 0.1319, 0.7502], ["Al", 0.4437, 0.871, 0.494], ["Al", 0.4442, 0.8156, 0.6261], ["N", 0.3415, 0.013, 0.7741], ["O", 0.0314, 0.7078, 0.7786], ["O", 0.0999, 0.0553, 0.4603]]}, "definitions": "The barrier for holes is the channel's valence edge less the insulator's, and that for electrons is the insulator's conduction edge less the channel's. By our own rule, the glass's valence edge passes over one filled level for every 20 anions, which in oxides usually puts it 0.2 to 0.7 eV under the highest, and with nitrogen can put it further. Its conduction edge passes over up to as many empty levels that are spread over fewer than ten atoms.", "run_times": ["r²SCAN and HSE06 on the channel's crystal in our DFT code (8 atoms): 44 s on 16 vCPUs (Intel Xeon).", "melt, quench and vibrations of the glass with PET-MAD, 6 runs (125 atoms): 2,751 to 3,594 s each on 4 vCPUs (AMD EPYC).", "r²SCAN relaxation of the glass in our DFT code, 6 runs (125 atoms): 115 to 671 s each on 16 vCPUs (AMD EPYC, Intel Xeon).", "levels of the glass in our DFT code, once with HSE06 and twice with dielectric-dependent PBE0, 6 runs (125 atoms): 242 to 431 s each on 16 vCPUs (AMD EPYC, Intel Xeon).", "melt and quench of the insulator on the channel with PET-MAD, 10 runs (261 atoms): 768 to 1,365 s each on 16 vCPUs (AMD EPYC, Intel Xeon).", "r²SCAN relaxation of the stack in our DFT code, 10 runs (261 atoms): 346 to 709 s each on 16 vCPUs (Intel Xeon)."]}